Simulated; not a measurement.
{"formula": "TiHg2Cd", "space_group": "P4/mmm", "property": "plasma frequency and Fermi velocity", "method": {"name": "r²SCAN", "program": "The DFT code and BoltzTraP2 26.3.1", "known_error": "In our tests on 28 metals, its plasma frequencies missed the measured ones by 13% in the median and were mostly too high, most of all in the magnets Fe and FeSn, at 1.7 and 2.6 times the measured."}, "notes": ["BoltzTraP2 interpolated the bands from 576 irreducible k-points. The sums over the Fermi surface are at 300 K, without spin–orbit coupling. The plasma frequency is Drude's, unscreened. All electrons are taken to have one mean free path λ, which isn't calculated. Correlations that make electrons heavier are left out.", "These are the figures of the magnetic order that is given, and can change much with that order.", "The remaining notes are on the crystal's structure and ground state.", "r²SCAN can give a metal moments that are too large, or that the real one lacks, and can choose the wrong order."], "values": {"plasma_frequency_eV": 5.39, "rms_fermi_velocity_1e5_m_per_s": 6.5, "resistivity_times_mean_free_path_1e-16_ohm_m2": 12.5, "lowest_plasma_frequency_eV": 5.17, "highest_plasma_frequency_eV": 5.81, "resistivity_times_mean_free_path_along_best_axis_1e-16_ohm_m2": 10.9, "resistivity_times_mean_free_path_along_worst_axis_1e-16_ohm_m2": 13.5, "spin_polarisation_of_current_percent": -68}, "structure": {"cell": {"a": 4.413, "c": 4.13}, "sites": [["Ti", "1a", 0, 0, 0], ["Hg", "2e", 0, 0.5, 0.5], ["Cd", "1c", 0.5, 0.5, 0]], "relaxed_in": "r²SCAN", "starting_structure": "a calculated one from the Materials Project"}, "ground_state": {"method": "r²SCAN", "program": "dft", "energy_above_hull_meV_per_atom": 60, "magnetic_order": "ferromagnetic"}, "notes_on_the_results": {"notes": ["The plasma frequency is 5.17 eV in the ab plane and 5.81 along c, with a root mean square of 5.39.", "The resistivity times λ is 13.5 × 10⁻¹⁶ Ω m² in the ab plane and 10.9 along c, with a harmonic mean of 12.5.", "The mean plasma frequency is 2.14 eV for the majority spin and 4.95 eV for the minority spin, which add in squares. In these sums the two spins have 0.23 and 0.30 states per eV and atom, with root-mean-square velocities of 3.95 and 7.89 × 10⁵ m/s. With one relaxation time, the current's spin polarisation is 68%, in favour of the minority spin."]}, "run_times": {"this_property": ["r²SCAN single point with band energies, 5 runs (4 atoms, 2,560 k-points, spin-polarised): from 12 s (bands at 245 k-points) to 18 s (bands at 320 k-points) on 16 vCPUs (AMD EPYC), summing to 75 s.", "BoltzTraP2, band interpolation and Boltzmann transport, 3 runs (4 atoms, 9 bands): from 17 s (245 irreducible k-points) to 19 s (576 irreducible k-points) on 4 vCPUs (Intel Xeon), summing to 54 s.", "Together these used 24 vCPU-minutes."]}}